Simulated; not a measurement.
{"formula": "Ga3AlP4", "space_group": "P-43m", "property": "a dopant's or impurity's charge states, levels and formation energy", "of": {"defect": "interstitial Mn"}, "series": ["Guests between the atoms in Ga3AlP4 (P-43m)", "Mn between the atoms in different crystals"], "results": {"r²SCAN": {"method": {"name": "r²SCAN supercell at one k-point, searched from several starting structures in PBEsol, corrected for its size, and set against HSE06's band edges, with the energies of the states that are stable or nearly so from a larger supercell of 96 atoms", "program": "VASP 6.6.1 for the supercells and the alignment of the band edges, and our DFT code for the host's permittivities, gap in HSE06 and competing phases, with our own scripts for the search, the relaxations and the size correction", "known_error": "As it's run here, against 10 measured levels of interstitials (all in Si or Ge), this method was 0.08 eV off on average, or 7% of the gap (18% at worst), where guessing mid-gap is 27% off. Any that it didn't find in the gap (2) count as at its edge. That passed our mark. The tests of the method as it's run here weren't blind: the calculation, and our rules for which values count, were refined after results on those cases had been seen, though nothing was fitted to them. Formation energies were checked only for 8 interstitial 3d metals in Si, and were 0.43 eV (16%) from measured ones on average, and mostly too low.", "formation_energies": "They are VASP's, all lowered by 0.01 eV, which is our DFT code's difference from it on single points at a charge of +2, each with its own elements. That is because VASP's PAW files here are lighter."}, "values": {"host_band_gap_in_HSE06_eV": 2.29, "stable_charges": [2, 1, 0], "transition_levels": [{"charges": "+2/+1", "above_valence_band_eV": 1.19, "below_conduction_band_eV": 1.1}, {"charges": "+1/0", "above_valence_band_eV": 1.76, "below_conduction_band_eV": 0.53}], "formation_energy_with_fermi_level_at_valence_band_top_eV": {"+2": 0.06, "+1": 1.24, "0": 3.0, "-1": 5.47, "-2": 8.26}, "formation_energy_with_fermi_level_in_mid_gap_eV": 2.34, "growth_for_these_energies": {"favours_the_defect": "most", "chemical_potentials_from_elements_at_0_K_eV": {"Mn": -0.49}, "in_equilibrium_with": ["solid MnGa from the Materials Project", "solid GaP from the Materials Project", "solid Mn₂P (structure by analogy)"]}, "unpaired_electrons": {"+2": 5, "+1": 4, "0": 3}}, "bader_charges": {"method": "Bader's partition of r²SCAN's density in our DFT code, on VASP's structures and spins, in units of e. They are usually much smaller than formal charges.", "by_the_cell's_charge": {"+2": {"guest": 0.95, "nearest_neighbours": [{"element": "Ga", "count": 4, "mean_charge": 0.9, "in_the_perfect_crystal": 0.92}, {"element": "Al", "count": 2, "mean_charge": 2.2, "in_the_perfect_crystal": 2.21}, {"element": "P", "count": 4, "mean_charge": -1.29, "in_the_perfect_crystal": -1.24}]}, "+1": {"guest": 0.74, "nearest_neighbours": [{"element": "Ga", "count": 4, "mean_charge": 0.89, "in_the_perfect_crystal": 0.92}, {"element": "Al", "count": 2, "mean_charge": 2.2, "in_the_perfect_crystal": 2.21}, {"element": "P", "count": 4, "mean_charge": -1.32, "in_the_perfect_crystal": -1.24}]}, "0": {"guest": 0.61, "nearest_neighbours": [{"element": "Ga", "count": 4, "mean_charge": 0.87, "in_the_perfect_crystal": 0.92}, {"element": "Al", "count": 2, "mean_charge": 2.19, "in_the_perfect_crystal": 2.21}, {"element": "P", "count": 4, "mean_charge": -1.34, "in_the_perfect_crystal": -1.24}]}}}, "second_code": {"method": "Our DFT code repeated the stable states in r²SCAN as single points on VASP's structures and spins, with its own PAW files and its own energies of the elements. It then searched each for a lower electronic state, with the spin free and the atoms held. The structures, the band edges, any change in a larger supercell and any hydrogen-like estimate are taken from the first calculation, so those aren't checked.", "levels_above_valence_band": {"(+2/+1)": {"VASP_eV": 1.19, "dft_eV": 1.18, "difference_as_percent_of_the_gap": -0.4}, "(+1/0)": {"VASP_eV": 1.76, "dft_eV": 1.76, "difference_as_percent_of_the_gap": 0.0}}, "formation_energy_from_the_elements_in_mid_gap": {"VASP_eV": 1.86, "dft_eV": 1.85, "difference_as_percent": -0.5}, "search_by_charge": {"+2": "It found no state more than 0.05 eV lower.", "+1": "It found no state more than 0.05 eV lower.", "0": "It found no state more than 0.05 eV lower."}}}, "HSE06": {"method": {"name": "HSE06 supercell at one k-point, with the atoms relaxed from where r²SCAN left them after a search in PBEsol, and corrected for its size, with r²SCAN's changes of energy in a larger supercell of 96 atoms", "program": "Our DFT code, after the semilocal runs in VASP 6.6.1, with our own scripts for the search, the relaxations and the size correction", "known_error": "As it's run here, against 9 measured levels of interstitials (all in Si or Ge), this method was 0.13 eV off on average, or 12% of the gap (28% at worst), where guessing mid-gap is 26% off. Any that it didn't find in the gap (2) count as at its edge. That missed our pass mark, since it lacked over a fifth of the levels. It gave no value for 1 more. The tests of the method as it's run here weren't blind: the calculation, and our rules for which values count, were refined after results on those cases had been seen, though nothing was fitted to them."}, "values": {"host_band_gap_eV": 2.29, "stable_charges": [2, 1, 0], "transition_levels": [{"charges": "+2/+1", "above_valence_band_eV": 1.32, "below_conduction_band_eV": 0.96}, {"charges": "+1/0", "above_valence_band_eV": 1.98, "below_conduction_band_eV": 0.31}], "capture_of_a_carrier": {"charge_before": 1, "captures": "hole", "zero_phonon_line_eV": 1.32, "relaxation_energy_eV": 0.15, "mean_phonon_energy_meV": 33, "huang_rhys_factor": 4.4, "classical_barrier_to_nonradiative_capture_eV": 2.37, "emission_peak_if_radiative_eV": 1.18, "emission_width_at_300_K_eV": 0.22}}}, "DD-RSH-CAM": {"method": {"name": "DD-RSH-CAM supercell at one k-point, with the atoms relaxed from where r²SCAN left them after a search in PBEsol, and corrected for its size, with r²SCAN's changes of energy in a larger supercell of 96 atoms", "program": "Our DFT code, after the semilocal runs in VASP 6.6.1, with our own scripts for the search, the relaxations and the size correction", "known_error": "As it's run here, against 9 measured levels of interstitials (all in Si or Ge), this method was 0.23 eV off on average, or 20% of the gap (54% at worst), and mostly too high, where guessing mid-gap is 26% off. Any that it didn't find in the gap (2) count as at its edge. That missed our pass mark, since it lacked over a fifth of the levels. It gave no value for 1 more. The tests of the method as it's run here weren't blind: the calculation, and our rules for which values count, were refined after results on those cases had been seen, though nothing was fitted to them."}, "values": {"stable_charges": null, "transition_levels": null}}}, "formation_energy_from_the_elements_in_mid_gap": {"about": "The guest comes from its element at 0 K, and any atom that it replaces returns to its own, so no compound limits their chemical potentials. The Fermi level is in the middle of HSE06's gap, and each method has its own lowest charge there. The elements have r²SCAN's structures and magnetic orders in each method, but for weak moments and moves worth under 0.05 eV, and any change that r²SCAN found in a larger supercell is added in each. Unless it's noted otherwise, the r²SCAN and rev-vdW-DF2 values are VASP's, shifted by our DFT code's difference from it on single points in r²SCAN. The HSE06 value comes from the same code and supercells as its levels, with no dispersion forces. The rev-vdW-DF2 value comes from single points in VASP on r²SCAN's structures and spins, at each charge within 0.5 eV of the lowest in r²SCAN. HSE06's and rev-vdW-DF2's formation energies haven't been checked against measurements. The charge in mid-gap is +2 in r²SCAN, +2 in HSE06, +1 in rev-vdW-DF2. HSE06's value rests on elemental Mn, and a hybrid is poorly suited to a magnetic metal.", "r²SCAN": {"program": "VASP, shifted towards our DFT code", "charge": 2, "energy_eV": 1.85}, "HSE06": {"program": "our DFT code", "charge": 2, "energy_eV": 1.4, "by_charge_with_fermi_level_at_valence_band_top_eV": {"+2": -0.89, "+1": 0.43, "0": 2.41}}, "rev-vdW-DF2": {"program": "VASP, shifted towards our DFT code", "charge": 1, "energy_eV": 2.18}, "agreement": {"on_the_sign": "they agree", "spread_eV": 0.78, "spread_as_percent_of_the_mean_size": 43}}, "explaining_quantities": {"about": "These are for the first supercell, and the charges that came out stable, except those whose energy is only an estimate. Each functional relaxes from the last one's structure, and stops once it's predicted to gain under 8 meV more (16 in r²SCAN, after its first step), so distances may be a few hundredths of an Å off its own minimum, or still the last one's. One k-point can split bonds that should be equal, by as much as 6% for a soft centre in a narrow gap, and so a splitting of that size doesn't show a real distortion. A guest's move off its site may be false too. Orbitals are Kohn–Sham ones at the supercell's one k-point, which misses the band edges, and count from that functional's own valence-band top with no correction for the cell's charge, so they aren't transition levels. The nearest atoms needn't all be bonded.", "host_band_edges_on_r²SCAN's_structure_with_the_mean_potentials_aligned": {"r²SCAN": {"valence_band_top_eV": 0.0, "conduction_band_bottom_eV": 1.89}, "HSE06": {"valence_band_top_eV": -0.26, "conduction_band_bottom_eV": 2.03}}, "host_static_permittivity_in_r²SCAN_principal_values": [10.9, 10.9, 10.9], "r²SCAN": {"moments_and_shares": "within VASP's atomic spheres", "by_charge": {"+2": {"nearest_atoms_Å": {"P": [2.4, 2.41, 2.41, 2.41], "Ga": [2.82, 2.83, 2.83, 2.83], "Al": [2.84, 2.84]}, "largest_move_of_a_host_atom_Å": 0.11, "the_cell's_moment_μB": 5, "moment_on_the_guest_μB": 3.97, "highest_filled_orbital": {"eV": -0.6, "percent_on_the_guest": 14}, "lowest_empty_orbital": {"eV": 1.3, "percent_on_the_guest": 66}}, "+1": {"no_atom_moved_in_this_functional": true, "nearest_atoms_Å": {"P": [2.38, 2.38, 2.4, 2.41], "Ga": [2.77, 2.8, 2.8, 2.84], "Al": [2.79, 2.79]}, "largest_move_of_a_host_atom_Å": 0.11, "the_cell's_moment_μB": 4, "moment_on_the_guest_μB": 3.51, "highest_filled_orbital": {"eV": 1.22, "percent_on_the_guest": 66}, "lowest_empty_orbital": {"eV": 1.6, "percent_on_the_guest": 54}}, "0": {"nearest_atoms_Å": {"P": [2.38, 2.39, 2.4, 2.4], "Al": [2.74, 2.81], "Ga": [2.77, 2.8, 2.81, 2.81]}, "largest_move_of_a_host_atom_Å": 0.08, "the_cell's_moment_μB": 3, "moment_on_the_guest_μB": 3.18, "highest_filled_orbital": {"eV": 1.49, "percent_on_the_guest": 57}, "lowest_empty_orbital": {"eV": 2.01, "percent_on_the_guest": 14}}}}, "HSE06": {"moments_and_shares": "Hirshfeld's and Voronoi's, in our DFT code", "by_charge": {"+2": {"nearest_atoms_Å": {"P": [2.41, 2.42, 2.41, 2.42], "Ga": [2.84, 2.84, 2.84, 2.84], "Al": [2.84, 2.84]}, "largest_move_of_a_host_atom_Å": 0.11, "the_cell's_moment_μB": 5, "moment_on_the_guest_μB": 4.11, "highest_filled_orbital": {"eV": -0.69, "percent_on_the_guest": 4}, "lowest_empty_orbital": {"eV": 1.96, "percent_on_the_guest": 25}}, "+1": {"nearest_atoms_Å": {"P": [2.39, 2.39, 2.43, 2.44], "Ga": [2.78, 2.81, 2.81, 2.85], "Al": [2.8, 2.8]}, "largest_move_of_a_host_atom_Å": 0.13, "the_cell's_moment_μB": 4, "moment_on_the_guest_μB": 3.66, "highest_filled_orbital": {"eV": 1.33, "percent_on_the_guest": 40}, "lowest_empty_orbital": {"eV": 2.22, "percent_on_the_guest": 12}}, "0": {"nearest_atoms_Å": {"P": [2.39, 2.41, 2.42, 2.42], "Al": [2.75, 2.81], "Ga": [2.77, 2.81, 2.81, 2.81]}, "largest_move_of_a_host_atom_Å": 0.09, "the_cell's_moment_μB": 3, "moment_on_the_guest_μB": 3.5, "highest_filled_orbital": {"eV": 1.75, "percent_on_the_guest": 22}, "lowest_empty_orbital": {"eV": 2.44, "percent_on_the_guest": 6}}}}, "DD-RSH-CAM": {"moments_and_shares": "Hirshfeld's and Voronoi's, in our DFT code", "by_charge": {"+2": {"is_settled": false, "nearest_atoms_Å": {"P": [2.43, 2.43, 2.44, 2.43], "Ga": [2.84, 2.84, 2.84, 2.85], "Al": [2.85, 2.85]}, "largest_move_of_a_host_atom_Å": 0.13, "the_cell's_moment_μB": 5, "moment_on_the_guest_μB": 4.35, "highest_filled_orbital": {"eV": -0.71, "percent_on_the_guest": 2}, "lowest_empty_orbital": {"eV": 2.27, "percent_on_the_guest": 11}}, "+1": {"is_settled": false, "nearest_atoms_Å": {"P": [2.42, 2.42, 2.44, 2.44], "Ga": [2.81, 2.82, 2.82, 2.86], "Al": [2.82, 2.83]}, "largest_move_of_a_host_atom_Å": 0.14, "the_cell's_moment_μB": 4, "moment_on_the_guest_μB": 4.2, "highest_filled_orbital": {"eV": 1.75, "percent_on_the_guest": 14}, "lowest_empty_orbital": {"eV": 2.34, "percent_on_the_guest": 8}}, "0": {"is_settled": false, "nearest_atoms_Å": {"P": [2.43, 2.43, 2.44, 2.44], "Al": [2.81, 2.83], "Ga": [2.82, 2.83, 2.84, 2.84]}, "largest_move_of_a_host_atom_Å": 0.11, "the_cell's_moment_μB": 3, "moment_on_the_guest_μB": 4.13, "highest_filled_orbital": {"eV": 1.85, "percent_on_the_guest": 10}, "lowest_empty_orbital": {"eV": 2.48, "percent_on_the_guest": 6}}, "-1": {"is_settled": false, "nearest_atoms_Å": {"P": [2.44, 2.44, 2.44, 2.44], "Al": [2.8, 2.81], "Ga": [2.81, 2.82, 2.83, 2.85]}, "largest_move_of_a_host_atom_Å": 0.11, "the_cell's_moment_μB": 4, "moment_on_the_guest_μB": 4.2, "highest_filled_orbital": {"eV": 2.01, "percent_on_the_guest": 6}, "lowest_empty_orbital": {"eV": 2.65, "percent_on_the_guest": 1}}}}}, "structure": {"host": {"relaxed_in": "r²SCAN", "relaxed_by": "our DFT code", "cell": {"a": 5.459}, "sites": [["Ga", "3c", 0, 0.5, 0.5], ["Al", "1a", 0, 0, 0], ["P", "4e", 0.25, 0.25, 0.25]], "starting_structure": "an ordered model of a disordered alloy, made by putting other elements into a structure from the Materials Project or the Crystallography Open Database and relaxing it with the learned potential PET-OMat"}, "defect_in_r²SCAN": {"supercell_vectors_Å": [[-5.459, -5.459, 5.459], [-5.459, 5.459, 5.459], [-5.459, 0.0, -10.919]], "the_16_nearest_atoms_from_the_guest_by_charge_Å": {"+2": [["P", 1.39, 1.38, -1.39], ["P", 1.4, -1.39, 1.38], ["P", -1.4, 1.38, 1.39], ["P", -1.4, -1.38, -1.38], ["Ga", 0.0, -2.82, 0.0], ["Ga", 0.0, 2.83, 0.0], ["Ga", 0.0, 0.0, 2.83], ["Ga", -0.01, 0.0, -2.83], ["Al", 2.84, 0.0, 0.0], ["Al", -2.84, 0.0, 0.0], ["P", -1.39, 4.1, -1.38], ["P", 1.38, 4.1, 1.38], ["P", 1.38, 1.38, 4.11], ["P", -1.38, 1.38, -4.11], ["P", 4.11, 1.38, 1.39], ["P", 1.37, -1.38, -4.12]], "+1": [["P", 1.36, -1.39, 1.36], ["P", -1.37, -1.4, -1.36], ["P", 1.39, 1.38, -1.4], ["P", -1.4, 1.38, 1.4], ["Ga", 0.0, 2.77, 0.0], ["Al", 2.79, 0.01, 0.01], ["Al", -2.79, 0.01, -0.01], ["Ga", -0.01, 0.02, -2.8], ["Ga", 0.01, 0.02, 2.8], ["Ga", 0.0, -2.84, 0.0], ["P", 1.37, 4.09, 1.37], ["P", -1.37, 4.1, -1.37], ["P", 4.1, -1.37, -1.36], ["P", 1.36, -1.37, -4.11], ["P", -4.11, -1.37, 1.36], ["P", -1.36, -1.37, 4.11]], "0": [["P", -1.38, 1.37, 1.37], ["P", 1.36, 1.41, -1.37], ["P", -1.41, -1.39, -1.35], ["P", 1.35, -1.4, 1.4], ["Al", 2.74, -0.01, 0.01], ["Ga", -0.01, 0.0, -2.77], ["Ga", -0.01, -0.01, 2.8], ["Ga", -0.01, 2.81, 0.0], ["Ga", -0.01, -2.81, 0.0], ["Al", -2.81, -0.01, 0.0], ["P", 4.08, -1.38, -1.36], ["P", 4.08, 1.37, 1.37], ["P", 1.35, -1.38, -4.09], ["P", -1.39, 1.38, -4.09], ["P", 1.36, 1.38, 4.11], ["P", 1.36, 4.11, 1.38]]}}}, "notes": {"on all the methods": ["Charges from +5 to −3 were calculated, in a supercell of 48 atoms whose images lie 9.5 Å apart. There, at one mean-value k-point, away from Γ, VASP relaxed 158 defect structures with PBEsol, and then, with r²SCAN, the best at each charge that the defect held. A relaxation stops, often at its first step in the second functional, once it is predicted to gain under 4 meV more in the first or 8 meV in the second (16 after its first step), and that gain is counted. One that runs out of steps may have up to 50 meV left. The size correction (after Kumagai and Oba) uses a static permittivity of 10.9. Of the structures in PBEsol, 96 began from random places, at charges of +2, +1, 0 and −1. An earlier best structure at each such charge was also relaxed further in PBEsol, towards a tolerance of 0.2 meV. Where PBEsol left other forms near the best there, the lowest few were relaxed in r²SCAN too. That stage found no clearly lower state that is counted. Since the first supercell's size can decide between close structures, three more of them, at charges of +2, +1 and 0, were relaxed in r²SCAN in a larger one too. No clearly lower state came of that.", "Only its likeliest places and some random ones were calculated, so a lower one may have been missed.", "A guest that takes a host atom's site, and leaves that atom between the others, can count as this defect too, but the search often misses such forms. The values aren't compared with those of the two as separate defects, which may cost less.", "Every value leaves out spin–orbit coupling, which in r²SCAN narrows the host's gap by 0.02 eV (1%).", "The host was relaxed with its symmetry kept. On a coarser k-mesh that both codes took, VASP's gap with the supercell's PAW files differs from our DFT code's in HSE06 by +0.000 eV (+0.0%), and in DD-RSH-CAM by +0.007 eV (+0.3%).", "DD-RSH-CAM's share of exact exchange comes from the electronic permittivity in r²SCAN, and wasn't made self-consistent. Fitted to the screening in the random-phase approximation on r²SCAN's bands, its inverse range is 1.25 Å⁻¹.", "The search can still miss a lower structure. In 91 settled defects of a random sample, twelve further random starting structures at each charge that they held lowered the least energy at some Fermi level by over 0.1 eV in 11, in r²SCAN's first supercell. The median of those falls was 0.4 eV (17% of the gap), and the largest 1.9 eV. Counting unstable charges too, 27 of 424 states fell by over 0.1 eV. This record's search had one more round than was tested there, and how often that still misses a structure wasn't measured.", "To scale any error here, 0.1 eV is 4.4% of this crystal's gap in HSE06. The tests and other runs of ours that the methods' notes cite mostly used earlier builds of the programs."], "on r²SCAN": ["Aligned by the mean electrostatic potential, HSE06's valence-band top lies 0.26 eV below r²SCAN's, and its conduction-band bottom 0.14 eV above r²SCAN's, whose gap is 1.89 eV with the supercell's settings. Unless it is said below, a deep level stays put while those edges move, so its depth changes by that edge's shift.", "With r²SCAN, VASP also relaxed the states that are stable or nearly so in a larger supercell, of 96 atoms whose images lie 13.4 Å apart, and corrected them likewise. That changed their energies by −0.04 eV at +2, +0.01 eV at +1 and +0.10 eV at 0. The results include those changes, while the structures and the relaxation that follows a capture are the first cell's. Any other charge takes the change of the nearest one that was repeated. Counting from the valence-band top, the first cell alone gave (+2/+1) at 1.14 eV; (+1/0) at 1.67 eV.", "Where one more hole or electron leaves the structure and the other spins much as they were, the number of such carriers that are taken to move with their band edge grows by at most one, and beyond the stable charges it doesn't fall. ", "No negative state was found to be stable in the gap (though the crossing (0/−1) lies only 0.18 eV inside the conduction band).", "At a charge of +2, with five unpaired electrons and 91% of the atoms' spin on one Mn, it has 4 P at 2.41 Å, 4 Ga at 2.83 Å and 2 Al at 2.84 Å. At a charge of +1, with four unpaired electrons and 92% of the atoms' spin on one Mn, it has 4 P at 2.38 to 2.41 Å, 4 Ga at 2.77 to 2.84 Å and 2 Al at 2.79 Å. At a charge of 0, with three unpaired electrons and 90% of the atoms' spin on one Mn, it has 4 P at 2.39 Å, 2 Al at 2.74 to 2.81 Å and 4 Ga at 2.77 to 2.81 Å.", "These energies put the crystal 3 meV per atom above its competing phases of other formulas, which is within the functional's error, so it is taken as level with them, which narrows the chemical potentials' range or fixes them. From its element at 0 K, whatever else that would form, it costs 0.50 eV less.", "Of that relaxation, 0.06 eV is the correction for the cell's size, mostly for the ions' polarisation beyond it. The motion and its forces are only those within the cell. By the forces that set off that motion, the phonons' mean energy is 31 meV, and so the Huang–Rhys factor is 5.1. That makes the band 0.17 eV wide at half its height in the cold, and 0.23 eV at 300 K. The two states' parabolas cross 1.7 eV up, which is the classical barrier to capture without light. Any error in HSE06's gap passes into these energies. Stiff modes rule the phonons' mean energy, so the Huang–Rhys factor is a lower bound. This isn't the light of a transition within Mn's own d or f shells, which wasn't calculated. In our tests of an earlier version of this method in GaN, emission peaks were 0.15 to 0.9 eV too low, or 4 to 26% of its gap.", "Where Mn has a partly filled d or f shell, its levels are less sure, since r²SCAN misplaces such a shell.", "With the Fermi level at the valence-band top, the formation energy is 2.37 eV at a charge of +4 and 11.31 eV at −3. By these runs those charges are never stable, and in a larger cell the defect may not keep them.", "No formation energy is given at a charge of +5, where the spin that lay lowest in PBEsol had some of its charge in a band, so that the one that was kept may be an excited state.", "At a charge of −1 and −2, where it isn't stable, the last carriers may be the band's own, which only so small a cell holds near the defect.", "The chemical potentials rest on energies at 0 K in r²SCAN, by our DFT code, of the elements, the host and any competing phases, each relaxed within its symmetry and searched for lower magnetic states in small cells. Those phases were picked from lists of known and predicted crystals by earlier calculations and learned potentials' estimates, so one may have been missed. Unmeasured cells that seem to be only the host with a little of the guest weren't counted.", "Only the nearest neighbours are listed, so longer bonds may be left out."], "on HSE06": ["Our DFT code then relaxed the perfect cell and eleven of the defect's structures in HSE06, on the same lattice. The perfect cell's atoms hardly moved. The valence-band top and the gap of 2.29 eV are HSE06's by our DFT code for the crystal's own cell, whose atoms were relaxed likewise, but on a k-mesh and with its symmetry kept. That hardly changed the gap.", "At each structure's end our DFT code searched for a lower electronic state, with the net spin free. The atoms were held in that search, so it can miss a state that is lower only once they have moved. At a charge of −2 it found a state 0.21 eV lower, with a net moment of 3.0 μB, which isn't counted, since a carrier is in a band or a wide orbital there, which gains too much by exchange with itself in so small a cell.", "With r²SCAN, VASP also relaxed the states that are stable or nearly so in a larger supercell, of 96 atoms whose images lie 13.4 Å apart, and corrected them likewise. That changed their energies by −0.04 eV at +2, +0.01 eV at +1 and +0.10 eV at 0. HSE06 wasn't run in that cell, and its energies at those charges are given the same changes. Any other charge takes the change of the nearest one that was repeated.", "As the Fermi level rises through the gap, the defect's charge goes from +2 to +1, then 0. (+2/+1) lies 1.32 eV above the valence-band top and 0.96 eV below the conduction-band bottom. (+1/0) lies 1.98 eV above the valence-band top and 0.31 eV below the conduction-band bottom. No negative state was found to be stable in the gap (though the crossing (0/−1) lies only 0.15 eV inside the conduction band).", "At a charge of +2, with five unpaired electrons and 82% of the atoms' spin on one Mn, it has 4 P at 2.41 Å, 4 Ga at 2.84 Å and 2 Al at 2.84 Å. At a charge of +1, with four unpaired electrons and 88% of the atoms' spin on one Mn, it has 4 P at 2.39 to 2.44 Å, 4 Ga at 2.78 to 2.85 Å and 2 Al at 2.80 Å. At a charge of 0, with three unpaired electrons and 80% of the atoms' spin on one Mn, it has 4 P at 2.41 Å, 2 Al at 2.75 to 2.81 Å and 4 Ga at 2.77 to 2.81 Å.", "In HSE06 some of the charge is in a band at a charge of +5, +4 and −3, so those are left out.", "The defect's own relaxation in HSE06 gained 0.01 eV at +2, 0.02 eV at +1, 0.02 eV at 0, 0.04 eV at −1 and 0.04 eV at −2.", "At a charge of +1 the defect can capture a hole from the valence-band top, which frees 1.32 eV. The atoms then move, by 1.2 amu^½ Å in mass-weighted distance, and give 0.15 eV to phonons, so the emission peaks at 1.18 eV. Of that relaxation, 0.05 eV is the correction for the cell's size, mostly for the ions' polarisation beyond it. The motion and its forces are only those within the cell. By the forces that set off that motion, the phonons' mean energy is 33 meV, and so the Huang–Rhys factor is 4.4. That makes the band 0.16 eV wide at half its height in the cold, and 0.22 eV at 300 K. The two states' parabolas cross 2.4 eV up, which is the classical barrier to capture without light. Any error in HSE06's gap passes into these energies. Stiff modes rule the phonons' mean energy, so the Huang–Rhys factor is a lower bound. This isn't the light of a transition within Mn's own d or f shells, which wasn't calculated. This hybrid's light, as it's calculated here, wasn't checked against measurement.", "Where Mn has a partly filled d or f shell, its levels are less sure, since its starting structures and spins come from semilocal functionals, and a hybrid too can misplace such a shell.", "Only the nearest neighbours are listed, so longer bonds may be left out."], "on DD-RSH-CAM": ["Our DFT code then relaxed the perfect cell and eleven of the defect's structures in DD-RSH-CAM, on the same lattice. The perfect cell's atoms moved by up to 0.01 Å, which gained 0.01 eV, and the defect's structures were given the same moves beforehand. The valence-band top and the gap of 2.38 eV are DD-RSH-CAM's by our DFT code for the crystal's own cell, whose atoms were relaxed likewise, but on a k-mesh and with its symmetry kept. That widened the gap by 0.01 eV. DD-RSH-CAM's share of exact exchange falls from 100% at short range to 11% at long range, which is the inverse of the crystal's electronic permittivity, and is half way between at 0.4 Å.", "At each structure's end our DFT code searched for a lower electronic state, with the net spin free. The atoms were held in that search, so it can miss a state that is lower only once they have moved. At a charge of −1 the state that counts is that search's, with four unpaired electrons, and lies 0.36 eV below the state with two unpaired electrons from which the search began, which is part of its gain on relaxing. At a charge of −2 it found a state 0.58 eV lower, with a net moment of 5.0 μB, which isn't counted, since a carrier is in a band or a wide orbital there, which gains too much by exchange with itself in so small a cell.", "With r²SCAN, VASP also relaxed the states that are stable or nearly so in a larger supercell, of 96 atoms whose images lie 13.4 Å apart, and corrected them likewise. That changed their energies by −0.04 eV at +2, +0.01 eV at +1 and +0.10 eV at 0. DD-RSH-CAM wasn't run in that cell, and its energies at those charges are given the same changes. Any other charge takes the change of the nearest one that was repeated.", "Its levels in DD-RSH-CAM aren't settled, since at a charge of +1, 0 and −1 a carrier has a wide orbital, which in so small a cell gains up to 0.2 eV too much by exchange with itself.", "That puts (+2/+1) 1.10 eV and (+1/0) 0.53 eV below HSE06's conduction-band bottom.", "These further numbers aren't settled. By DD-RSH-CAM's own states, at +5, +4, +2, +1, 0, −1, −2 and −3, (+2/+1) lies 0.70 eV below the conduction-band bottom, (+1/0) lies 0.31 eV below the conduction-band bottom and (0/−1) lies 0.01 eV below the conduction-band bottom. The energy of so spread an electron depends on the cell. At its one k-point, the perfect crystal's lowest empty level lies 0.28 eV above the conduction-band bottom, and the electron gains up to 0.21 eV by exchange with itself."]}, "run_times": ["HSE06 single point, with a search for lower states, in our DFT code, 2 runs (48 to 49 atoms): 100 to 309 s each on 8 vCPUs (AMD EPYC, Intel Xeon).", "HSE06 relaxation, with a search for lower states, in our DFT code, 12 runs (48 to 49 atoms): 170 to 1,198 s each on 8 vCPUs (AMD EPYC, Intel Xeon).", "HSE06 band edges of the host in our DFT code, 2 runs (8 atoms): 13 s each on 16 vCPUs (AMD EPYC).", "HSE06 relaxation of the host's own cell in our DFT code (8 atoms): 9 s on 8 vCPUs (AMD EPYC).", "DD-RSH-CAM single point, with a search for lower states, in our DFT code (48 atoms): 170 s on 8 vCPUs (Intel Xeon).", "DD-RSH-CAM relaxation, with a search for lower states, in our DFT code, 12 runs (48 to 49 atoms): 154 to 2,081 s each on 8 vCPUs (AMD EPYC, Intel Xeon).", "DD-RSH-CAM band edges of the host in our DFT code, 2 runs (8 atoms): 11 s each on 16 vCPUs (AMD EPYC).", "DD-RSH-CAM relaxation of the host's own cell in our DFT code (8 atoms): 35 s on 8 vCPUs (Intel Xeon).", "HSE06 single point of a reference in our DFT code (29 atoms): 716 s on 8 vCPUs (AMD EPYC).", "r²SCAN single point, with a search for lower states, in our DFT code, 4 runs (48 to 49 atoms): 41 to 130 s each on 8 vCPUs (Intel Xeon).", "r²SCAN single point of a reference in our DFT code (29 atoms): 75 s on 8 vCPUs (AMD EPYC)."]}